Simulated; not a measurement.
{"formula": "K3Tm3NpS8", "space_group": "R-3m", "property": "magnetic ground state among collinear orders", "method": {"name": "r²SCAN+rVV10", "program": "Our DFT code, and our DFT code for spin–orbit coupling", "known_error": "On compounds of Ce, Yb and the actinides in our tests, it told rightly whether a magnet has a net moment or is an antiferromagnet in 29 of 41, and gave moments to 30 of 43 that have no magnetic order."}, "notes": ["The moments are spins alone, and a site's is that within a sphere whose radius is about 0.4 of its atom's shortest bond.", "The values with spin–orbit coupling rest on a further run, with no atom moved and the spins started along c. All the others leave it out. A small change in an actinide's spin doesn't show that the coupling matters little.", "Tm is calculated as trivalent, with its 4f electrons held in the core, so their moment and levels are left out. Its PAW file is pslibrary's, regenerated with an added f projector that was set by agreement with VASP.", "Tm's empty 4f level may really lie below the conduction band, and narrow the gap.", "A partly filled 5f shell has several states in r²SCAN, and a calculation can end in one that is up to 0.1 eV per atom above the lowest, with another gap and another ranking of the magnetic orders.", "The moments on neptunium are the spins alone, without the orbital moment, which opposes the spin and is usually as large or larger. The real moments on neptunium, and their order, may be quite different, or they may vanish.", "r²SCAN puts the filled 5f levels of neptunium too high and the empty ones too low, so the real gap may be much wider than r²SCAN's.", "With spin–orbit coupling a gap in r²SCAN+rVV10 is usually too narrow, so it needn't be nearer the real one than the gap without."], "caution": "Some of these results are doubtful; see the notes after them.", "values": {"magnetic_order_without_4f_moments": "antiferromagnetic", "kind_of_order_is_decided_in_this_method": true, "net_moment_without_4f_moments_μB_per_formula_unit": 0.0, "site_moments_without_4f_moments_μB": {"Np": [2.93, -2.93]}, "with_spin_orbit": {"sizes_of_spin_moments_without_4f_moments_μB": {"Np": 2.77}}, "without_it_on_the_same_k_points": {"sizes_of_spin_moments_without_4f_moments_μB": {"Np": 2.92}}, "list_of_orders": [{"order": "the ground state's order (spins opposed in 2/3 of the Np–Np pairs at 7.88 Å and 1/3 at 8.65 Å)", "energy_meV_per_magnetic_atom": -400}, {"order": "spins opposed in 2/3 of the Np–Np pairs at 7.88 Å and 2/3 at 8.65 Å", "energy_meV_per_magnetic_atom": -399}, {"order": "parallel spins", "energy_meV_per_magnetic_atom": 0}, {"order": "spins opposed in none of the Np–Np pairs at 7.88 Å and all at 8.65 Å", "energy_meV_per_magnetic_atom": 0.1}]}, "structure": {"cell": {"a": 7.895, "c": 22.028}, "sites": [["K", "9d", 0.5, 0, 0.5], ["Tm", "9e", 0.5, 0, 0], ["Np", "3a", 0, 0, 0], ["S", "6c", 0, 0, 0.2668], ["S", "18h", 0.1666, 0.8334, 0.0661]], "relaxed_in": "r²SCAN+rVV10", "starting_structure": "a calculated one from the Alexandria database"}, "ground_state": {"method": "r²SCAN+rVV10", "program": "Our DFT code, and our DFT code for spin–orbit coupling", "energy_above_hull_meV_per_atom": 11}, "notes_on_the_results": {"notes": ["By their coarse meshes of k-points, the list's energies can be several meV off.", "Spins are opposed in 2/3 of the Np–Np pairs at 7.90 Å and in 1/3 at 8.64 Å. The spins form alternating (101) layers, 6.5 Å apart. With its spins parallel, the net moment is 3.00 μB per formula unit, which counts the spin outside the spheres too.", "This is the lowest state found from six collinear starts. The list's distances and energies, per Np, are from rougher runs with fewer k-points, on the structure relaxed from parallel spins. With the two compared states relaxed and with the full k-points, this state lies 0.8 meV per Np below parallel spins. In the list, the states at 0 and +0.1 are metals.", "The starting structure's symmetry leaves electrons in a partly filled degenerate level, which this order's lower symmetry splits. Parallel spins weren't found with the same distortion, so the small difference between the two may hold more than a coupling of the spins.", "Spin–orbit coupling, which the search of orders leaves out, splits an f shell's levels by itself, so the real crystal may gain nothing by distorting.", "The list's differences are far larger than the final runs', so its states probably have other fillings of the orbitals, and those differences aren't couplings of the spins.", "The earlier builds can't add it with PAW files that hold 4f electrons in the core. The runs started from the ground state's moments, but not from its filling of the f orbitals, and may have ended in another. The two runs' gaps are 1.42 eV with the coupling and 1.60 eV without it, and the gap that is given adds that change to the ground state's own. The run with the coupling was started afresh, and also from the state without it. The starts ended within 0.1 meV per atom of each other, and the first is given."]}}